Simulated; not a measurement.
{"material": "amorphous Si₇₉B₂₁ oxynitride with 22% N", "family": "silicate glasses and oxynitrides", "design": {"base": "Si", "second": "B", "second_percent": 21, "third": null, "third_percent": 0, "fourth": null, "fourth_percent": 0, "nitrogen": 22}, "nominal_atomic_percent": {"B": 7.76, "N": 13.87, "O": 49.19, "Si": 29.18}, "method": "One cell of this glass, which learned potentials quenched from the melt and DFT then relaxed. One cell's values scatter about the glass's. Springs kept the hot anions from pairing. So fast a quench leaves more disorder than a real glass has, and the composition may really crystallise or unmix. VASP then calculated the cells in r²SCAN+rVV10 at one k-point, without spin. A cell counts as relaxed if no force is over 0.15 eV/Å. A learned potential proposes how the ions follow a strain or a field, and directions in which it slides are pinned. That can leave one cell's modulus a fifth too high. The moduli are Voigt's averages, an upper bound. Neighbours are counted within 1.32 times the cation's usual distance to its three nearest anions, and their means are over the cations. The mean bond length averages each kind of bond's median. The formation energy is from the elements' crystals and molecules, whose runs had their own cutoff and k-meshes, with no correction. The electrons' responses are plain r²SCAN's. The spectrum is of independent electrons on a finer mesh, with the empty bands raised by HSE06's shift. Tauc's line is fitted where α is 30,000 to 200,000 per cm, and no gap is given where it ends well below the cells' lowest transitions. The index is at 633 nm, from ε∞ in a finite field, with that spectrum's dispersion.", "check_against_measurements": {"summary": "Against measurements on dense films and bulk glasses of oxides and oxynitrides, this method's mean error, and its root-mean-square error in a change, were: density 1% low and 5% (45 cases); Young's modulus 18% low and 21% (29 cases); index 1% high and 3% (34 cases); dielectric constant κ 3% low and 37% (76 cases); Tauc gap 13% low and 23% (31 cases, and 1 with no value). Over amorphous materials of all sorts, they were 1% high and 2% for 50 bond lengths, and 1% high and 13% for 53 coordination numbers. No formation energy or thermal conductivity was compared.", "properties": {"density": {"bar": "met", "least_change_taken_as_resolved": "12%"}, "Young's modulus": {"bar": "missed, with an error in a change of 21% (23% among films), against a bar of 11% and 64% for predicting no change", "least_change_taken_as_resolved": "26%"}, "refractive index": {"bar": "missed, with an error in a change of 4.1% among films, against a bar of 3.5% and 19% for predicting no change", "least_change_taken_as_resolved": "7%"}, "dielectric constant κ": {"bar": "missed, with an error in a change of 37% (45% among films), against a bar of 15% and 90% for predicting no change", "least_change_taken_as_resolved": "45%"}, "Tauc gap": {"bar": "missed, with an error in a change of 23%, against a bar of 9% and 39% for predicting no change", "least_change_taken_as_resolved": "26%"}, "mean bond length": {"bar": "missed, with an error in a change of 2.7% among films, against a bar of 2% and 22% for predicting no change", "least_change_taken_as_resolved": "4%"}, "mean coordination number": {"bar": "missed, with an error in a change of 13% (15% among films), against a bar of 10% and 69% for predicting no change", "least_change_taken_as_resolved": "17%"}}}, "caution": "Some of these results are doubtful; see the notes after them.", "atoms_in_the_cell": {"B": 8, "N": 14, "O": 49, "Si": 29}, "density_g_per_cm3": 2.348, "youngs_modulus_gpa": 97.035, "mean_coordination": 3.757, "mean_bond_length_angstrom": 1.607, "formation_energy_ev_per_atom": -2.426, "static_dielectric_constant": 4.377, "refractive_index": 1.574, "tauc_gap_ev": 6.241, "bulk_modulus_gpa": 57.165, "shear_modulus_gpa": 39.864, "electronic_dielectric_constant": 2.442, "hse06_gap_between_levels_at_gamma_ev": 5.007, "failures": [], "structure_from_the_learned_potential": {"cubic_cell_side_angstrom": 11.025, "positions_angstrom": {"B": [[5.714, 1.24, 7.612], [3.294, 1.139, 7.595], [7.309, 10.933, 6.346], [4.624, 0.489, 9.596], [9.435, 10.407, 8.841], [3.351, 5.384, 5.851], [1.746, 6.808, 3.121], [0.988, 0.546, 7.189]], "N": [[3.172, 7.688, 8.588], [8.305, 5.404, 1.731], [2.458, 6.476, 6.195], [1.202, 7.883, 3.682], [4.486, 1.503, 6.912], [4.683, 10.999, 10.963], [2.202, 5.761, 2.461], [9.459, 2.329, 6.39], [0.833, 10.88, 8.482], [3.404, 0.496, 8.848], [2.229, 1.402, 10.98], [6.955, 7.273, 2.524], [9.526, 1.05, 3.818], [6.986, 1.184, 6.921]], "O": [[6.429, 9.879, 6.38], [3.025, 1.783, 4.446], [0.141, 0.34, 6.12], [5.34, 9.233, 1.733], [6.363, 4.743, 6.483], [3.206, 2.723, 2.009], [2.071, 1.341, 6.981], [9.369, 7.061, 3.662], [7.899, 5.639, 8.466], [9.869, 3.081, 1.814], [5.417, 2.831, 4.802], [4.375, 5.364, 4.98], [0.574, 8.09, 9.219], [6.601, 4.253, 10.306], [7.562, 9.865, 3.208], [7.697, 6.968, 6.109], [9.385, 10.69, 1.577], [10.085, 9.537, 3.924], [10.766, 3.347, 4.303], [2.174, 10.021, 10.823], [5.448, 8.619, 4.265], [9.139, 4.975, 5.459], [9.009, 0.644, 8.585], [4.9, 0.091, 4.73], [8.572, 10.782, 5.839], [3.018, 0.131, 2.305], [9.797, 9.491, 7.86], [7.281, 9.848, 0.149], [6.623, 4.869, 3.807], [2.93, 4.267, 6.589], [5.467, 5.108, 1.427], [1.897, 6.677, 10.963], [1.666, 4.075, 0.303], [9.171, 8.153, 1.112], [8.037, 3.071, 8.557], [0.296, 4.428, 6.658], [10.3, 7.491, 5.738], [1.348, 8.822, 6.87], [9.226, 4.291, 10.488], [3.89, 9.011, 6.265], [5.754, 0.913, 8.951], [4.147, 3.486, 10.745], [9.603, 9.961, 10.129], [5.715, 6.991, 7.878], [10.805, 5.548, 1.148], [4.646, 5.979, 10.071], [0.918, 1.646, 2.779], [5.373, 8.487, 10.102], [1.413, 5.628, 8.625]], "Si": [[4.45, 1.592, 5.191], [9.578, 4.499, 1.041], [5.12, 9.661, 5.439], [7.967, 4.359, 9.484], [1.786, 7.023, 9.416], [6.69, 5.571, 2.357], [9.04, 6.563, 5.323], [9.07, 10.544, 3.158], [8.845, 9.646, 0.467], [5.679, 9.63, 0.196], [1.431, 5.529, 1.015], [0.361, 9.229, 8.101], [2.785, 2.937, 0.443], [6.902, 6.081, 7.251], [4.747, 7.32, 9.168], [10.176, 3.753, 5.747], [6.33, 8.785, 2.937], [10.757, 8.124, 4.267], [9.745, 0.861, 5.516], [1.643, 5.191, 7.098], [5.183, 4.708, 10.9], [1.952, 0.218, 9.716], [2.774, 8.012, 6.901], [8.394, 1.838, 7.652], [8.594, 7.042, 2.131], [3.104, 0.047, 0.698], [5.686, 4.404, 5.031], [10.503, 2.291, 3.091], [2.522, 1.579, 2.929]]}}, "structure_relaxed_by_dft": {"cubic_cell_side_angstrom": 10.997, "positions_angstrom": {"B": [[5.701, 1.241, 7.603], [3.273, 1.132, 7.59], [7.282, 10.915, 6.327], [4.608, 0.472, 9.578], [9.403, 10.386, 8.803], [3.355, 5.37, 5.828], [1.757, 6.82, 3.131], [0.972, 0.535, 7.176]], "N": [[3.148, 7.679, 8.575], [8.286, 5.386, 1.713], [2.458, 6.454, 6.185], [1.241, 7.903, 3.701], [4.467, 1.503, 6.912], [4.668, 10.968, 10.953], [2.191, 5.755, 2.494], [9.445, 2.325, 6.36], [0.812, 10.834, 8.467], [3.387, 0.46, 8.829], [2.219, 1.387, 10.96], [6.958, 7.253, 2.527], [9.493, 1.058, 3.796], [6.964, 1.189, 6.902]], "O": [[6.404, 9.855, 6.378], [3.004, 1.779, 4.456], [0.137, 0.311, 6.099], [5.311, 9.182, 1.73], [6.359, 4.735, 6.47], [3.22, 2.695, 2.01], [2.044, 1.353, 6.988], [9.381, 7.039, 3.64], [7.895, 5.669, 8.438], [9.843, 3.06, 1.776], [5.412, 2.817, 4.786], [4.376, 5.348, 4.954], [0.541, 8.037, 9.19], [6.598, 4.266, 10.275], [7.532, 9.844, 3.193], [7.669, 6.977, 6.071], [9.366, 10.671, 1.562], [10.061, 9.517, 3.9], [10.737, 3.355, 4.266], [2.155, 9.974, 10.817], [5.425, 8.585, 4.266], [9.124, 4.978, 5.456], [8.996, 0.654, 8.545], [4.894, 0.094, 4.718], [8.542, 10.756, 5.804], [3.003, 0.112, 2.321], [9.746, 9.449, 7.827], [7.264, 9.812, 0.154], [6.634, 4.845, 3.797], [2.939, 4.242, 6.574], [5.445, 5.088, 1.427], [1.894, 6.66, 10.957], [1.658, 4.062, 0.341], [9.168, 8.131, 1.099], [8.022, 3.091, 8.517], [0.303, 4.412, 6.64], [10.284, 7.49, 5.728], [1.327, 8.794, 6.851], [9.23, 4.311, 10.438], [3.869, 8.999, 6.26], [5.741, 0.912, 8.945], [4.136, 3.471, 10.71], [9.582, 9.944, 10.091], [5.683, 6.986, 7.841], [10.779, 5.549, 1.178], [4.625, 5.969, 10.045], [0.916, 1.641, 2.758], [5.362, 8.473, 10.063], [1.427, 5.589, 8.62]], "Si": [[4.437, 1.59, 5.196], [9.56, 4.491, 1.027], [5.102, 9.637, 5.432], [7.961, 4.376, 9.445], [1.776, 6.995, 9.406], [6.677, 5.554, 2.349], [9.024, 6.562, 5.305], [9.038, 10.525, 3.142], [8.831, 9.623, 0.455], [5.662, 9.602, 0.202], [1.431, 5.521, 1.047], [0.335, 9.186, 8.079], [2.78, 2.92, 0.448], [6.884, 6.09, 7.223], [4.722, 7.307, 9.139], [10.158, 3.745, 5.72], [6.307, 8.753, 2.937], [10.75, 8.119, 4.256], [9.726, 0.854, 5.492], [1.653, 5.163, 7.086], [5.172, 4.697, 10.867], [1.935, 0.198, 9.701], [2.757, 7.995, 6.885], [8.372, 1.848, 7.621], [8.59, 7.017, 2.113], [3.09, 0.027, 0.715], [5.688, 4.389, 5.016], [10.471, 2.287, 3.065], [2.515, 1.568, 2.938]]}}, "notes_on_the_results": {"known_limit": "Over the 6 cells of amorphous Si₇₉B₂₁ oxynitride with 22% N, 7 of the 47 B atoms have only two neighbours. The learned potential's fast quench often leaves such atoms, so boron's coordination here, and the properties that depend on it, needn't be a real glass's."}, "run_times": ["melt and quench on the learned potential PET-MAD-S 1.6 (with VASP's single points, to correct its pressure), 6 runs (98 to 103 atoms): 6,267 to 6,932 s each on 4 vCPUs (AMD EPYC).", "r²SCAN+rVV10 relaxation in VASP, 6 runs (98 to 103 atoms): 256 to 2,154 s each on 16 vCPUs (AMD EPYC).", "r²SCAN response to a field in VASP, 4 runs (100 to 103 atoms): 1,067 to 2,002 s each on 16 vCPUs (AMD EPYC).", "r²SCAN+rVV10 force constants in VASP, 4 runs (100 to 103 atoms): 436 to 606 s each on 16 vCPUs (AMD EPYC, Intel Xeon).", "r²SCAN+rVV10 elastic constants in VASP, 6 runs (98 to 103 atoms): 652 to 1,296 s each on 16 vCPUs (AMD EPYC, Intel Xeon).", "HSE06 levels in VASP, 4 runs (100 to 103 atoms): 126 to 162 s each on 16 vCPUs (AMD EPYC).", "r²SCAN optical spectrum in VASP, 4 runs (100 to 103 atoms): 464 to 563 s each on 16 vCPUs (AMD EPYC).", "r²SCAN response to a field in VASP (again, by damped steps, as the Born charges had missed their sum rule), 2 runs (100 to 103 atoms): 1,356 to 1,600 s each on 16 vCPUs (AMD EPYC, Intel Xeon)."]}